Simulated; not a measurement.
{"material": "amorphous As₃₀Se₄₅Te₂₅", "nominal_atomic_percent": {"As": 30.0, "Se": 45.0, "Te": 25.0}, "how_its_cells_were_made": "A learned potential (a NEP) cooled 6 melts of about 100 atoms (starting temperature 1200 K) at 0.7 K/ps, under 0.3 GPa, and another, PET-MAD, annealed them. VASP, in r²SCAN+rVV10 without spin, then relaxed each glass's atoms and volume at 0 K. The melts were cooled under a load, which was chosen to bring six trial glasses near their measured densities. So fast a quench leaves more disorder than a real glass has, and the composition may really crystallise or unmix.", "cell": "Number 1 of 6. One cell's values scatter about the glass's.", "atoms_in_the_cell": {"As": 30, "Se": 45, "Te": 25}, "structure": {"method": "A learned potential's quench, last relaxed in r²SCAN+rVV10 by our DFT code.", "cubic_cell_side_angstrom": 14.545, "positions_angstrom": {"As": [[10.95, 10.42, 6.74], [6.41, 4.13, 12.29], [9.34, 14.23, 0.23], [1.16, 7.15, 1.04], [2.24, 12.44, 6.9], [7.69, 10.79, 4.97], [10.1, 3.83, 3.79], [0.23, 5.62, 7.09], [13.99, 2.58, 4.37], [12.79, 5.23, 12.36], [5.67, 4.72, 6.4], [13.13, 9.28, 3.63], [0.33, 13.66, 3.73], [9.74, 3.14, 9.22], [3.83, 13.97, 2.09], [11.35, 7.8, 9.24], [9.11, 12.39, 8.89], [10.51, 7.76, 12.24], [5.85, 10.08, 2.1], [3.54, 6.11, 8.59], [3.8, 7.87, 3.48], [2.27, 2.8, 8.84], [8.09, 5.14, 6.71], [3.83, 9.73, 10.41], [12.79, 2.8, 7.7], [4.91, 1.12, 12.59], [11.07, 6.87, 2.67], [14.42, 1.8, 10.93], [11.15, 2.7, 1.81], [4.27, 2.51, 3.82]], "Se": [[9.17, 13.97, 10.65], [5.58, 0.76, 4.94], [12.1, 6.97, 13.87], [4.86, 6.97, 6.73], [11.65, 9.47, 10.98], [1.43, 7.27, 8.37], [7.46, 13.02, 1.2], [1.89, 3.93, 6.69], [6.61, 4.79, 0.05], [4.93, 0.03, 10.43], [5.72, 11.69, 3.96], [1.44, 1.04, 12.64], [3.82, 9.9, 12.83], [3.45, 9.67, 1.9], [1.47, 14.33, 1.7], [11.3, 4.66, 8.25], [11.19, 13.19, 1.41], [1.36, 6.88, 13.2], [6.21, 8.02, 3.28], [11.78, 5.41, 4.49], [6.05, 10.63, 10.13], [0.74, 0.9, 8.82], [1.99, 12.05, 4.47], [11.33, 1.33, 8.96], [3.88, 12.87, 0.01], [4.12, 3.38, 12.11], [4.24, 7.24, 10.55], [8.95, 10.13, 2.97], [14.53, 11.81, 7.34], [0.9, 4.04, 10.37], [0.67, 6.33, 4.76], [8.39, 2.76, 7.03], [8.0, 5.86, 9.04], [1.06, 0.92, 5.16], [13.22, 1.48, 2.37], [11.4, 12.34, 8.19], [9.05, 12.8, 5.24], [9.32, 5.35, 2.0], [11.99, 1.94, 5.58], [4.67, 1.72, 1.62], [7.24, 1.85, 12.53], [12.61, 8.78, 7.45], [8.19, 13.88, 7.14], [14.17, 3.97, 13.9], [9.32, 1.17, 2.2]], "Te": [[14.2, 10.69, 1.67], [13.99, 5.16, 1.56], [1.33, 9.37, 12.74], [6.98, 7.99, 12.23], [12.05, 11.19, 0.01], [12.7, 13.84, 11.35], [10.57, 3.6, 12.34], [2.65, 12.68, 10.19], [12.21, 11.44, 4.68], [9.18, 11.89, 12.33], [11.74, 1.34, 13.26], [6.07, 4.48, 3.82], [9.73, 8.18, 4.5], [0.13, 11.7, 9.91], [8.95, 9.06, 13.9], [4.5, 0.84, 7.2], [0.03, 13.48, 13.33], [6.47, 12.47, 13.45], [0.95, 8.85, 4.76], [3.24, 5.76, 1.91], [3.48, 10.1, 7.01], [6.49, 1.7, 9.0], [5.25, 6.91, 14.18], [8.8, 8.23, 8.58], [5.74, 11.45, 7.65]]}}, "density": {"method": "The volume that VASP's r²SCAN+rVV10 gave after the learned potential's quench.", "known_error": "It was about 4% under the measured density in 32 chalcogenide glasses and films.", "g_per_cm3": 4.85}, "thermal_conductivity": {"method": "Calculated by the harmonic theory of Allen and Feldman, in r²SCAN+rVV10 without spin, by our plane-wave PAW DFT code. That relaxed the cell's atoms again at its volume, to 0.003 eV/Å, and found its force constants by perturbation theory, at 300 eV and Γ. They were interpolated to 4×4×4 wavevectors. The long-ranged forces of the Born charges are left out in this cell, where the filled and empty levels at that k-point, which may be a defect's, lie within 0.5 eV, and the levels there are smeared by 0.05 eV. A mode's diffusivity sums its couplings to the others by the heat flux, and we gave that sum's delta function a Gaussian's standard deviation of 0.32 meV, which is four spacings of the lower half of the modes. The modes have Bose–Einstein statistics, and the structure is frozen at every temperature. Anharmonicity, the long free paths of sound waves, any electrons' heat and a film's interfaces are left out.", "known_error": "It usually reads low, and it failed its check on changes. For about 35 chalcogenide glasses and films at room temperature, it gave a median of about 0.75 of the measured value, and 0.6 to 1.15 for eight in ten. Most bulk selenides read about 0.7, as did Ge₂Sb₂Te₅, the best-measured film, while one laboratory's films and two Te-rich glasses mostly read high. It followed the changes among bulk Ge–Ga–Se glasses, but among like tellurides it did worse than assuming none. Other temperatures are unchecked, and many such glasses soften or crystallise below 600 K.", "cautions": ["Some of these results are doubtful; see the notes after them."], "at_300_k_w_per_m_k": 0.138, "along_x_y_and_z_at_300_k_w_per_m_k": [0.138, 0.139, 0.137], "by_temperature_w_per_m_k": {"100 K": 0.129, "150 K": 0.134, "200 K": 0.136, "250 K": 0.138, "300 K": 0.138, "400 K": 0.139, "500 K": 0.139, "600 K": 0.139}, "notes_on_the_results": {"cautions": ["In this cell, some interpolated modes away from Γ are imaginary, and are left out."]}}, "run_times": ["r²SCAN+rVV10 relaxation, perturbation theory and Allen–Feldman sums in our DFT code (100 atoms): 1,152 s on 16 vCPUs (AMD EPYC)."]}